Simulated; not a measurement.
{"formula": "LaCu3Ti4O12", "space_group": "Im-3", "property": "magnetic ground state among collinear orders", "method": {"name": "r²SCAN+U (U = 3 eV on Cu and 1.4 eV on Ti)", "program": "dft", "known_error": "It can choose the wrong order, or give one to a crystal that really has none, and on three antiferromagnets of divalent Cu in our tests, r²SCAN with a U made the strongest coupling 1.3 to 1.9 times the measured one. Its competing phases and elements may have used any of our builds. Put on one zero, their energies agreed within 0.13 meV per atom in nine of ten, but about one magnetic run in fifty ended in another state."}, "notes": ["The moments are spins alone, and a site's is that within a sphere whose radius is about 0.4 of its atom's shortest bond."], "caution": "Some of these results are doubtful; see the notes after them.", "structure": {"cell": {"a": 7.476}, "sites": [["La", "2a", 0, 0, 0], ["Cu", "6b", 0, 0.5, 0.5], ["Ti", "8c", 0.25, 0.25, 0.25], ["O", "24g", 0, 0.1809, 0.2987]], "relaxed_in": "r²SCAN+U (U = 3 eV on Cu and 1.4 eV on Ti)", "starting_structure": "a calculated one from the Alexandria database"}, "values": {"magnetic_order": "ferromagnetic", "kind_of_order_is_decided_in_this_method": false, "net_moment_μB_per_formula_unit": 2.0, "magnetisation_T": 0.11, "site_moments_μB": {"Cu": 0.51, "O": 0.05}, "spin_polarisation_at_fermi_level_percent": -100, "whole_band_gap_of_the_insulating_spin_eV": 1.94, "list_of_orders": [{"order": "parallel spins", "energy_meV_per_magnetic_atom": 0}, {"order": "spins opposed in 2/3 of the Cu–Cu pairs at 3.74 Å and 2/3 at 5.29 Å", "energy_meV_per_magnetic_atom": 1.7}, {"order": "spins opposed in 1/6 of the Cu–Cu pairs at 3.74 Å and 1/3 at 5.29 Å", "energy_meV_per_magnetic_atom": 13.4}, {"order": "spins opposed in all of the Cu–Cu pairs at 3.74 Å and none at 5.29 Å", "energy_meV_per_magnetic_atom": 17.9}]}, "ground_state": {"method": "r²SCAN+U", "program": "dft", "energy_above_hull_meV_per_atom": 28}, "notes_on_the_results": {"notes": ["By their coarse meshes of k-points, the list's energies can be several meV off.", "The polarisation is averaged over about 0.1 eV, and is negative since it favours the minority spin.", "The magnetic order is undecided, since the lowest states are too close to rank with confidence. One of them has a net moment of 0.7 μB per formula unit, and the values are for another.", "This is the lowest state found from nine collinear starts. The list's distances and energies, per Cu, are from rougher runs with fewer k-points, on the structure relaxed from parallel spins. With the full k-points, and relaxed only where that promised a gain, the best other state lies 1.6 meV per Cu higher. The list leaves out further states, from +18.5 up.", "The electrons with a U may settle in several states, and this is the lowest that a search found in this cell.", "The ground state's Fermi level lies about 0.3 eV above a gap of about 1.3 eV, with 1 electron between them for every 20 atoms. It is a half-metal, with its gap in the majority spin.", "The crystal comes out as a metal with its U, which suits insulators: a U favours moments, and an order of charges or orbitals that would open a gap can be missed."]}}